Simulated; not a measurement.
{"material": "amorphous Ti₀.₇Ba₀.₃O₁.₇ on 4H-SiC", "family": "amorphous insulators on GaN and silicon carbide", "design": {"channel": "4H-SiC", "host": "Ti", "guest": "Ba", "share": 0.3, "nitrogen": 0}, "what": "one cell of amorphous Ti₀.₇Ba₀.₃O₁.₇", "formula": "Ba11Ti26O63", "method": "Quenched from the melt with the learned potential PET-MAD, which also gave the vibrations, and relaxed with its cell in r²SCAN (our DFT code). The gap with vibrations is from one snapshot, so its difference from the gap at rest is noisy. A gap is at Γ. It passes over one filled level for every 20 anions, and up to as many empty ones that are spread over fewer than ten atoms. The number of empty levels that are passed over is 0 in r²SCAN, 0 in HSE06, and in dielectric-dependent PBE0 0 at rest and 1 in the snapshot. So those four gaps may not all end on the same level. With no empty level passed over in each, and the same filled ones, the gaps would be 3.55, 4.76, 5.65 and 5.31 eV. Our DFT code is version 0.2.0, and VASP is version 6.6.1, in our patched build r10. PET-MAD gives forces in two ways, as the gradient of its energy and by a quicker direct prediction, which needn't agree with it. This cell was quenched with the gradient, and the glasses in the method's own check against measurements with the direct forces. The optical permittivity is from r²SCAN in VASP.", "check_against_measurements": {"summary": "Barriers for holes were compared with 18 photoemission values from three groups, mostly of simple oxides on GaN. A change of insulator within one group's values was 0.63 eV off, against 1.03 eV for predicting no change, but among the metal oxides alone it was hardly better than predicting no change. Barriers for electrons failed the same check (1.6 eV off, no better than no change), and oxynitrides, the interface's own dipole and the other properties are unchecked.", "properties": {"barrier for holes": {"bar": "missed, with an error in a change of 0.63 eV, where 0.5 was allowed and predicting no change gives 1.03", "least_change_taken_as_resolved": "0.65 eV"}}, "failed": {"barrier for electrons": "an error in a change of 1.63 eV, against a bar of 0.50 and 1.60 for predicting no change"}}, "known_limit": "Against 12 measured cases on GaN and SiC, ten of this method's conduction edges were within about 0.8 eV, as often high as low. MgO's was about 3 eV too low, and that of an oxide of Al and Ti 1.5 eV too high. So a change in the barrier for electrons between insulators was no better than predicting none.", "caveats": ["By our own rule, a cell is partly crystallised if its cations' strongest Bragg peak is over half a perfect crystal's. Glassy ones have 0.15 to 0.4 of it, and some lie between.", "The hybrid's gaps of these glasses can miss those of real films by about 2 eV either way. Silica's is 9.9 eV against a measured 8.9 (Afanas'ev and Stesmans, 2000), and MgO's barriers on GaN are 2.3 eV for holes and 0.1 for electrons, against a measured 1.2 and 2.8 (Supardan and colleagues, 2019)."], "quench_ps": 13.8, "partly_crystallised": false, "density_g_cm3": 3.834, "optical_permittivity_zz": 3.805, "gap_ev": {"r2scan": 3.553, "hse06": 4.756, "dielectric_dependent_pbe0": 5.649, "dielectric_dependent_pbe0_with_vibrations": 5.423}, "cations": {"Ba": {"anions_around": 6.727, "median_bond_angstrom": 2.739}, "Ti": {"anions_around": 4.923, "median_bond_angstrom": 1.885}}, "largest_force_left_ev_angstrom": 0.04, "structure_from_learned_potential": {"lattice_angstrom": [[11.832, 0.0, 0.0], [0.0, 11.832, 0.0], [0.0, 0.0, 11.832]], "sites_fractional": [["Ba", 0.7711, 0.6369, 0.4933], ["O", 0.7287, 0.1078, 0.4456], ["O", 0.1256, 0.896, 0.4827], ["Ti", 0.2626, 0.4604, 0.7353], ["Ba", 0.1145, 0.5042, 0.9684], ["Ti", 0.6547, 0.2181, 0.3407], ["Ti", 0.7226, 0.4863, 0.2157], ["Ti", 0.8754, 0.7148, 0.9166], ["O", 0.8024, 0.4439, 0.0856], ["O", 0.3732, 0.9256, 0.1511], ["O", 0.6726, 0.3386, 0.2468], ["Ti", 0.9883, 0.454, 0.3052], ["O", 0.7369, 0.1091, 0.2331], ["O", 0.5234, 0.7386, 0.7272], ["O", 0.3204, 0.0361, 0.3244], ["Ti", 0.5671, 0.4458, 0.473], ["Ti", 0.2297, 0.0117, 0.1836], ["O", 0.7896, 0.8893, 0.2661], ["Ba", 0.3108, 0.762, 0.9255], ["Ti", 0.8333, 0.0859, 0.9535], ["O", 0.065, 0.903, 0.7215], ["O", 0.2178, 0.2828, 0.4717], ["O", 0.2515, 0.3456, 0.8496], ["O", 0.4788, 0.9665, 0.6526], ["Ti", 0.1062, 0.8157, 0.3507], ["Ba", 0.4048, 0.1789, 0.5107], ["O", 0.2695, 0.0859, 0.6838], ["O", 0.9679, 0.3534, 0.9031], ["Ti", 0.4486, 0.0488, 0.2397], ["Ba", 0.0706, 0.1212, 0.5514], ["Ba", 0.4596, 0.7536, 0.2881], ["O", 0.8464, 0.4938, 0.3303], ["Ti", 0.806, 0.0296, 0.3411], ["O", 0.9311, 0.2765, 0.6731], ["Ba", 0.7242, 0.1852, 0.6649], ["Ba", 0.131, 0.1689, 0.9285], ["O", 0.2755, 0.463, 0.2864], ["Ti", 0.0679, 0.5382, 0.5832], ["O", 0.6189, 0.8131, 0.1139], ["O", 0.5665, 0.9576, 0.2865], ["Ti", 0.9952, 0.1653, 0.2098], ["O", 0.7603, 0.2249, 0.9445], ["O", 0.2167, 0.7095, 0.3321], ["O", 0.0811, 0.4831, 0.4284], ["O", 0.2317, 0.9954, 0.023], ["Ti", 0.2017, 0.5864, 0.2329], ["Ti", 0.1428, 0.8234, 0.6227], ["O", 0.4141, 0.4079, 0.4576], ["O", 0.967, 0.0485, 0.874], ["O", 0.0896, 0.4568, 0.7225], ["O", 0.3583, 0.1492, 0.9012], ["O", 0.953, 0.075, 0.3353], ["Ti", 0.8663, 0.7645, 0.2033], ["O", 0.4858, 0.1841, 0.7311], ["O", 0.7835, 0.4199, 0.8112], ["Ti", 0.407, 0.2925, 0.8318], ["Ti", 0.6575, 0.9589, 0.1501], ["O", 0.7293, 0.6621, 0.9402], ["O", 0.2344, 0.5068, 0.5769], ["O", 0.9867, 0.3081, 0.2664], ["O", 0.1414, 0.1437, 0.1799], ["O", 0.6231, 0.5326, 0.3615], ["O", 0.0688, 0.6897, 0.588], ["O", 0.7682, 0.0327, 0.8163], ["O", 0.4859, 0.7693, 0.4898], ["O", 0.7678, 0.9758, 0.0373], ["Ti", 0.4447, 0.8135, 0.6252], ["O", 0.9691, 0.7474, 0.3229], ["Ba", 0.4503, 0.3557, 0.1501], ["Ba", 0.5692, 0.5348, 0.7986], ["O", 0.9216, 0.7676, 0.061], ["Ti", 0.932, 0.4059, 0.7388], ["O", 0.0582, 0.5354, 0.1919], ["Ti", 0.2588, 0.4208, 0.4445], ["O", 0.4205, 0.9466, 0.8809], ["O", 0.2631, 0.6212, 0.1053], ["O", 0.8516, 0.8163, 0.8004], ["Ti", 0.396, 0.0554, 0.7558], ["O", 0.6268, 0.299, 0.4748], ["O", 0.4914, 0.3578, 0.9317], ["Ti", 0.6253, 0.6659, 0.0573], ["O", 0.9618, 0.6077, 0.8721], ["O", 0.5046, 0.6771, 0.9748], ["O", 0.2763, 0.5783, 0.8203], ["O", 0.2876, 0.803, 0.6661], ["O", 0.6262, 0.5137, 0.5904], ["O", 0.1252, 0.9084, 0.2333], ["O", 0.4059, 0.4009, 0.7119], ["Ba", 0.6293, 0.8741, 0.861], ["O", 0.7635, 0.6558, 0.201], ["O", 0.5444, 0.0371, 0.0782], ["Ti", 0.9099, 0.9591, 0.7556], ["O", 0.9353, 0.1511, 0.074], ["O", 0.5106, 0.1851, 0.309], ["O", 0.3639, 0.1427, 0.1322], ["Ti", 0.3877, 0.0363, 0.0096], ["O", 0.5907, 0.5354, 0.1383], ["O", 0.8898, 0.0213, 0.6229], ["Ti", 0.8224, 0.3635, 0.951], ["O", 0.9171, 0.5063, 0.6083]]}, "structure_after_r2scan": {"lattice_angstrom": [[12.008, -0.068, -0.032], [-0.068, 12.164, -0.17], [-0.032, -0.17, 11.161]], "sites_fractional": [["Ba", 0.7827, 0.6316, 0.4991], ["O", 0.7441, 0.1374, 0.4747], ["O", 0.1219, 0.8929, 0.4798], ["Ti", 0.2714, 0.4547, 0.7251], ["Ba", 0.1118, 0.5223, 0.9488], ["Ti", 0.6701, 0.2146, 0.3494], ["Ti", 0.7275, 0.4752, 0.2181], ["Ti", 0.8611, 0.7177, 0.9058], ["O", 0.8311, 0.4377, 0.0943], ["O", 0.3703, 0.9286, 0.1499], ["O", 0.6842, 0.3299, 0.2455], ["Ti", 0.9833, 0.4466, 0.287], ["O", 0.7415, 0.0976, 0.2583], ["O", 0.4906, 0.7489, 0.758], ["O", 0.3258, 0.0333, 0.3397], ["Ti", 0.5653, 0.4482, 0.4801], ["Ti", 0.2331, 0.0175, 0.1963], ["O", 0.7917, 0.9014, 0.303], ["Ba", 0.3196, 0.7696, 0.9293], ["Ti", 0.8388, 0.0889, 0.9429], ["O", 0.0413, 0.8972, 0.7116], ["O", 0.2194, 0.2891, 0.4622], ["O", 0.2535, 0.3439, 0.8423], ["O", 0.4574, 0.9615, 0.6378], ["Ti", 0.0949, 0.8144, 0.3397], ["Ba", 0.406, 0.1958, 0.5092], ["O", 0.2632, 0.094, 0.6877], ["O", 0.9823, 0.3522, 0.8989], ["Ti", 0.4578, 0.0395, 0.251], ["Ba", 0.0871, 0.1209, 0.5454], ["Ba", 0.4296, 0.7593, 0.2809], ["O", 0.8527, 0.4926, 0.336], ["Ti", 0.8252, 0.0239, 0.4071], ["O", 0.9436, 0.2658, 0.6609], ["Ba", 0.7074, 0.221, 0.6895], ["Ba", 0.1318, 0.1657, 0.9112], ["O", 0.2779, 0.4664, 0.2641], ["Ti", 0.0743, 0.5357, 0.57], ["O", 0.6849, 0.8195, 0.1234], ["O", 0.5633, 0.9428, 0.2984], ["Ti", 0.994, 0.1578, 0.2158], ["O", 0.7727, 0.2256, 0.934], ["O", 0.1992, 0.7062, 0.3342], ["O", 0.0896, 0.4847, 0.4053], ["O", 0.2323, 0.0097, 0.0238], ["Ti", 0.1908, 0.5838, 0.2291], ["Ti", 0.1284, 0.8178, 0.6208], ["O", 0.4163, 0.4079, 0.4353], ["O", 0.9592, 0.0485, 0.8419], ["O", 0.0989, 0.4565, 0.7147], ["O", 0.3587, 0.1554, 0.9059], ["O", 0.9571, 0.0772, 0.3525], ["Ti", 0.8375, 0.7768, 0.2037], ["O", 0.486, 0.1789, 0.7285], ["O", 0.8002, 0.4112, 0.8026], ["Ti", 0.4037, 0.2893, 0.8291], ["Ti", 0.6749, 0.9726, 0.176], ["O", 0.7149, 0.665, 0.9296], ["O", 0.2404, 0.5112, 0.5646], ["O", 0.979, 0.2997, 0.2646], ["O", 0.1406, 0.1413, 0.2047], ["O", 0.6294, 0.5191, 0.3593], ["O", 0.0616, 0.683, 0.5806], ["O", 0.7623, 0.032, 0.7908], ["O", 0.452, 0.7463, 0.499], ["O", 0.7693, 0.9939, 0.0358], ["Ti", 0.4206, 0.8106, 0.6351], ["O", 0.9566, 0.7555, 0.3136], ["Ba", 0.4618, 0.3492, 0.1648], ["Ba", 0.5429, 0.5467, 0.8145], ["O", 0.905, 0.7702, 0.057], ["Ti", 0.9447, 0.3954, 0.7252], ["O", 0.055, 0.5276, 0.1729], ["Ti", 0.2629, 0.4215, 0.4275], ["O", 0.4206, 0.9563, 0.8791], ["O", 0.248, 0.6359, 0.1003], ["O", 0.8348, 0.8204, 0.7862], ["Ti", 0.3932, 0.0557, 0.7507], ["O", 0.6213, 0.3087, 0.4862], ["O", 0.488, 0.3592, 0.9315], ["Ti", 0.6434, 0.6691, 0.0773], ["O", 0.9487, 0.617, 0.8557], ["O", 0.5062, 0.7033, 0.0422], ["O", 0.3008, 0.5684, 0.8177], ["O", 0.2673, 0.8065, 0.6844], ["O", 0.6209, 0.5246, 0.6035], ["O", 0.1307, 0.9084, 0.2254], ["O", 0.4074, 0.3879, 0.695], ["Ba", 0.6253, 0.8853, 0.8789], ["O", 0.757, 0.651, 0.2179], ["O", 0.5504, 0.0285, 0.0925], ["Ti", 0.8874, 0.9532, 0.7284], ["O", 0.9471, 0.1418, 0.0637], ["O", 0.5282, 0.1717, 0.3179], ["O", 0.372, 0.1431, 0.1481], ["Ti", 0.3851, 0.0443, 0.0166], ["O", 0.6168, 0.5184, 0.113], ["O", 0.8718, 0.9778, 0.5618], ["Ti", 0.8401, 0.3606, 0.9501], ["O", 0.9288, 0.4918, 0.5918]]}, "run_times": ["r²SCAN and HSE06 on the channel's crystal in our DFT code (8 atoms): 8 s on 16 vCPUs (Intel Xeon).", "melt and quench of the insulator on the channel with PET-MAD, 10 runs (272 atoms): 665 to 1,252 s each on 16 vCPUs (AMD EPYC, Intel Xeon).", "r²SCAN relaxation of the stack in our DFT code, 10 runs (368 atoms): 292 to 510 s each on 16 vCPUs (Intel Xeon).", "melt, quench and vibrations of the glass with PET-MAD, on its energy's gradient, 6 runs (100 atoms): 2,060 to 2,357 s each on 4 vCPUs (Intel Xeon).", "r²SCAN relaxation of the glass in our DFT code, 6 runs (100 atoms): 282 to 665 s each on 16 vCPUs (AMD EPYC, Intel Xeon).", "levels of the glass in our DFT code, once with HSE06 and twice with dielectric-dependent PBE0, 6 runs (100 atoms): 303 to 788 s each on 16 vCPUs (AMD EPYC, Intel Xeon)."]}